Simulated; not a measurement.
{"formula": "Fr2KScBr6", "space_group": "Fm-3m", "property": "electric field gradients and quadrupole couplings", "method": {"name": "r²SCAN+rVV10", "program": "dft", "known_error": "In our tests on 74 crystals, 83 quadrupole couplings of various elements lay typically 10% from the measured ones, and within 25% four times in five, though small ones can be far off."}, "notes": ["The gradients are for atoms at rest. Vzz is the tensor's principal value of largest size. A coupling is the size of eQVzz/h, for the isotope's tabulated quadrupole moment Q (Stone, IAEA, INDC(NDS)-0833, 2021).", "The values leave out spin–orbit coupling.", "The remaining notes are on the crystal's structure and ground state.", "Nearly all the compounds of Fr from which the hull is built are copies of like elements' compounds, so a missing competing phase is likelier than usual.", "The gap of a halide in r²SCAN+rVV10 is typically 25 to 35% too narrow, by our tests."], "structure": {"cell": {"a": 11.41}, "sites": [["Fr", "8c", 0.25, 0.25, 0.25], ["K", "4a", 0, 0, 0], ["Sc", "4b", 0.5, 0.5, 0.5], ["Br", "24e", 0.269, 0, 0]], "relaxed_in": "r²SCAN+rVV10", "starting_structure": "a guess, made by putting other elements into another crystal's structure, with its cell estimated from like compounds, by learned potentials and a fit to DFT's volumes"}, "values": {"sites": {"Fr": {"Vzz_1e21_V_per_m2": 0.0}, "K": {"Vzz_1e21_V_per_m2": 0.0}, "Sc": {"Vzz_1e21_V_per_m2": 0.0}, "Br": {"Vzz_1e21_V_per_m2": 10.5, "asymmetry": 0.0, "Vzz_axis": "along ⟨100⟩ (towards a neighbouring Sc)", "isotope": "79Br", "quadrupole_coupling_size_MHz": 78.5, "highest_NQR_line_MHz": 39.2}}}, "ground_state": {"method": "r²SCAN+rVV10", "program": "dft", "energy_above_hull_meV_per_atom": 4, "magnetic_order": "none"}, "notes_on_the_results": {"notes": ["Among the atoms of Br, Vzz lies along 3 different directions.", "By Löwdin's projections, Br's p orbital along the axis of Vzz holds 1.79 electrons, and the two across it 1.91 each on average. These counts move charge from anions to cations, so they compare only between sites with like neighbours, and to about 0.03 electron. In our tests an imbalance of under 0.2 electron followed the gradient poorly."]}, "run_times": {"this_property": ["r²SCAN+rVV10 single point with electric field gradients (10 atoms, 5×5×5 k-mesh): 16 s on 4 vCPUs (AMD EPYC).", "r²SCAN+rVV10 single point (10 atoms, 5×5×5 k-mesh): 27 s on 4 vCPUs (Intel Xeon).", "Together these used 2.9 vCPU-minutes."]}}